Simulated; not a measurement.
{"material": "amorphous ErPrO₃ on AlGaAs₂", "family": "amorphous insulators on silicon, germanium and other cubic channels", "design": {"channel": "AlGaAs2", "host": "Pr", "guest": "Er", "share": 0.5, "nitrogen": 0}, "what": "one cell of amorphous ErPrO₃", "formula": "Er19Pr19O57", "method": "Quenched from the melt with the learned potential PET-MAD, which also gave the vibrations, and relaxed with its cell in r²SCAN (our DFT code). The gap with vibrations is from one snapshot, so its difference from the gap at rest is noisy. A gap is at Γ. It passes over one filled level for every 20 anions, and up to as many empty ones that are spread over fewer than ten atoms. The optical permittivity is from r²SCAN in VASP.", "check_against_measurements": {"summary": "This method failed its check, against internal photoemission from one group on 12 channels and photoemission from seven groups on silicon. Between channels, a change in the insulator's conduction edge over the channel's valence edge was 0.68 eV off (root mean square), where 0.5 was allowed and predicting no change gives 0.70. A change of insulator was 0.69 eV off for electrons, against 0.64, and 0.87 for holes, against 0.92. Without silica, both were about twice as far off as predicting no change. Against internal photoemission, the conduction edges of insulators other than silica lay 0.5 eV too low on silicon, on average, and 0.5 eV too high on germanium. Barriers for holes were 0.7 eV too high on average, and Al₂O₃'s and HfO₂'s on silicon 0.9 to 2.3 eV too high. Nine of the alloy channels weren't compared, SiGe among them. The channel's gap, which the barrier for electrons subtracts, is unchecked, as are the density, the permittivity and the bonds.", "properties": {}}, "known_limit": "Where our DFT code holds a lanthanide's 4f shell in the core, it uses pslibrary's PAW files with an added f projector. That projector was set by agreement with VASP, so a repeat in VASP isn't wholly independent.", "caveats": ["The learned potential treated Er as Y. DFT has Er with its 4f shell in the core, so the edges leave out any 4f levels.", "The learned potential treated Pr as La. DFT has Pr with its 4f shell in the core, so the edges leave out any 4f levels.", "By our own rule, a cell is partly crystallised if its cations' strongest Bragg peak is over half a perfect crystal's. Glassy ones have 0.15 to 0.4 of it, and some lie between.", "The hybrid's gaps of these glasses can miss those of real films by about 2 eV either way. Silica's is 9.9 eV against a measured 8.9 (Afanas'ev and Stesmans, 2000)."], "quench_ps": 13.8, "partly_crystallised": true, "density_g_cm3": 7.538, "optical_permittivity_zz": 4.026, "gap_ev": {"r2scan": 3.893, "hse06": 4.851, "dielectric_dependent_pbe0": 5.568, "dielectric_dependent_pbe0_with_vibrations": 5.455}, "cations": {"Er": {"anions_around": 6.158, "median_bond_angstrom": 2.261}, "Pr": {"anions_around": 6.263, "median_bond_angstrom": 2.435}}, "largest_force_left_ev_angstrom": 0.028, "structure_from_learned_potential": {"lattice_angstrom": [[11.519, 0.0, 0.0], [0.0, 11.519, 0.0], [0.0, 0.0, 11.519]], "sites_fractional": [["O", 0.5586, 0.1498, 0.7353], ["O", 0.0246, 0.9493, 0.6948], ["Pr", 0.5346, 0.4005, 0.7962], ["Er", 0.2229, 0.4133, 0.809], ["Er", 0.3774, 0.0413, 0.3891], ["O", 0.0851, 0.5181, 0.1566], ["Pr", 0.4098, 0.6807, 0.3194], ["O", 0.3953, 0.8057, 0.8313], ["Er", 0.8828, 0.9136, 0.5488], ["Pr", 0.5684, 0.8849, 0.1239], ["Pr", 0.1586, 0.8756, 0.1624], ["Er", 0.7337, 0.3858, 0.3151], ["O", 0.0952, 0.256, 0.8728], ["O", 0.839, 0.5256, 0.2264], ["Er", 0.7013, 0.6699, 0.7899], ["Pr", 0.8689, 0.8852, 0.095], ["Pr", 0.0674, 0.614, 0.3376], ["O", 0.3747, 0.8386, 0.5005], ["O", 0.7007, 0.8429, 0.901], ["O", 0.6743, 0.5096, 0.6939], ["O", 0.5086, 0.0536, 0.5255], ["Pr", 0.1785, 0.8788, 0.4979], ["Er", 0.0268, 0.1437, 0.0184], ["O", 0.5239, 0.0371, 0.9844], ["O", 0.884, 0.2637, 0.318], ["Er", 0.6046, 0.5442, 0.524], ["O", 0.7288, 0.0207, 0.156], ["O", 0.8636, 0.0635, 0.9396], ["Pr", 0.2979, 0.4093, 0.4793], ["O", 0.9965, 0.7528, 0.187], ["O", 0.2511, 0.5058, 0.9794], ["Er", 0.5752, 0.8706, 0.4857], ["Er", 0.793, 0.7, 0.3453], ["Pr", 0.0925, 0.1543, 0.3344], ["Pr", 0.6869, 0.5762, 0.0746], ["O", 0.1763, 0.0169, 0.0078], ["Er", 0.2394, 0.4053, 0.1344], ["O", 0.0564, 0.5227, 0.8127], ["O", 0.2145, 0.741, 0.3262], ["Pr", 0.5551, 0.9471, 0.7953], ["Pr", 0.0552, 0.6332, 0.9955], ["Er", 0.5666, 0.2345, 0.4836], ["Pr", 0.3419, 0.1379, 0.9663], ["O", 0.9254, 0.2712, 0.6884], ["O", 0.286, 0.0537, 0.7814], ["O", 0.6374, 0.2013, 0.3028], ["O", 0.4072, 0.5835, 0.5057], ["O", 0.0947, 0.3651, 0.3654], ["O", 0.3616, 0.5469, 0.7686], ["O", 0.9706, 0.7606, 0.4618], ["O", 0.2132, 0.993, 0.31], ["O", 0.8872, 0.2904, 0.0418], ["O", 0.9974, 0.8231, 0.9317], ["Pr", 0.9355, 0.3727, 0.5105], ["Er", 0.4836, 0.3282, 0.2386], ["O", 0.5675, 0.5782, 0.9092], ["O", 0.4812, 0.6942, 0.1185], ["Pr", 0.9025, 0.3879, 0.8601], ["O", 0.7187, 0.2931, 0.8569], ["O", 0.3474, 0.4742, 0.2741], ["O", 0.1946, 0.7596, 0.6656], ["O", 0.613, 0.6952, 0.4019], ["Pr", 0.0926, 0.1471, 0.6894], ["O", 0.3873, 0.2324, 0.3804], ["O", 0.7933, 0.5231, 0.4528], ["O", 0.223, 0.7522, 0.0071], ["O", 0.7589, 0.9958, 0.6806], ["O", 0.3666, 0.2848, 0.8322], ["O", 0.3793, 0.2806, 0.0959], ["O", 0.5669, 0.4157, 0.3922], ["O", 0.9559, 0.0656, 0.4602], ["O", 0.8466, 0.7601, 0.6945], ["O", 0.4646, 0.345, 0.6024], ["O", 0.2362, 0.0752, 0.5331], ["Er", 0.3851, 0.6471, 0.95], ["Er", 0.968, 0.3763, 0.189], ["O", 0.8297, 0.5767, 0.9267], ["O", 0.2144, 0.3044, 0.6385], ["O", 0.1147, 0.2559, 0.1467], ["Er", 0.8695, 0.9121, 0.8185], ["O", 0.0689, 0.5292, 0.5292], ["Er", 0.7978, 0.0859, 0.3232], ["Er", 0.7466, 0.1829, 0.6981], ["Pr", 0.1955, 0.881, 0.8435], ["Er", 0.375, 0.1736, 0.6652], ["O", 0.6427, 0.3839, 0.1402], ["O", 0.9808, 0.0337, 0.1917], ["O", 0.7534, 0.9065, 0.4089], ["O", 0.5739, 0.766, 0.6552], ["Er", 0.3817, 0.7045, 0.6569], ["O", 0.7311, 0.7576, 0.1728], ["O", 0.4859, 0.9059, 0.3009], ["Pr", 0.706, 0.1854, 0.0304], ["Pr", 0.0177, 0.659, 0.6629], ["O", 0.7444, 0.2639, 0.5263]]}, "structure_after_r2scan": {"lattice_angstrom": [[11.435, 0.015, -0.059], [0.015, 11.108, -0.104], [-0.059, -0.104, 11.738]], "sites_fractional": [["O", 0.531, 0.1089, 0.7739], ["O", 0.024, 0.9536, 0.6865], ["Pr", 0.5406, 0.4124, 0.8133], ["Er", 0.2268, 0.4157, 0.8059], ["Er", 0.371, 0.0473, 0.4005], ["O", 0.0808, 0.5133, 0.1477], ["Pr", 0.4109, 0.6757, 0.3309], ["O", 0.3936, 0.8092, 0.832], ["Er", 0.8782, 0.9199, 0.5526], ["Pr", 0.577, 0.8937, 0.1578], ["Pr", 0.1723, 0.88, 0.1523], ["Er", 0.7225, 0.3973, 0.3057], ["O", 0.0875, 0.2619, 0.8607], ["O", 0.8424, 0.5339, 0.2388], ["Er", 0.7256, 0.662, 0.7984], ["Pr", 0.8737, 0.8847, 0.0868], ["Pr", 0.0569, 0.6199, 0.3202], ["O", 0.3762, 0.8387, 0.5122], ["O", 0.7335, 0.8342, 0.9117], ["O", 0.6921, 0.5041, 0.6996], ["O", 0.5077, 0.0712, 0.5324], ["Pr", 0.1767, 0.8754, 0.4954], ["Er", 0.0418, 0.1432, 0.0087], ["O", 0.5437, 0.0263, 0.0061], ["O", 0.8673, 0.2652, 0.3054], ["Er", 0.6044, 0.5463, 0.5382], ["O", 0.7463, 0.0254, 0.1747], ["O", 0.8715, 0.0589, 0.9486], ["Pr", 0.2603, 0.4142, 0.466], ["O", 0.0127, 0.7535, 0.164], ["O", 0.2515, 0.5064, 0.9747], ["Er", 0.5687, 0.8754, 0.5049], ["Er", 0.7828, 0.7062, 0.3606], ["Pr", 0.0817, 0.1422, 0.3172], ["Pr", 0.6899, 0.5906, 0.0769], ["O", 0.2007, 0.0249, 0.0016], ["Er", 0.2356, 0.403, 0.123], ["O", 0.0546, 0.5223, 0.8008], ["O", 0.2155, 0.7385, 0.331], ["Pr", 0.569, 0.9182, 0.8191], ["Pr", 0.0598, 0.6312, 0.9857], ["Er", 0.5548, 0.2489, 0.4659], ["Pr", 0.3712, 0.1308, 0.9499], ["O", 0.9046, 0.2672, 0.6752], ["O", 0.2647, 0.0687, 0.7733], ["O", 0.6193, 0.2091, 0.29], ["O", 0.4004, 0.5722, 0.5159], ["O", 0.0832, 0.3529, 0.3601], ["O", 0.3685, 0.5498, 0.7773], ["O", 0.9586, 0.7641, 0.4549], ["O", 0.2173, 0.9901, 0.3146], ["O", 0.8916, 0.2933, 0.0344], ["O", 0.006, 0.8277, 0.9177], ["Pr", 0.9182, 0.3605, 0.4996], ["Er", 0.4733, 0.3345, 0.2339], ["O", 0.5771, 0.5999, 0.9099], ["O", 0.4845, 0.6995, 0.124], ["Pr", 0.8986, 0.376, 0.8495], ["O", 0.7068, 0.2803, 0.8547], ["O", 0.3338, 0.4765, 0.2672], ["O", 0.1946, 0.7552, 0.663], ["O", 0.6071, 0.6973, 0.418], ["Pr", 0.0938, 0.1541, 0.677], ["O", 0.3772, 0.2422, 0.3797], ["O", 0.782, 0.5167, 0.458], ["O", 0.2287, 0.7542, 0.9975], ["O", 0.7513, 0.9977, 0.6851], ["O", 0.3729, 0.2929, 0.8304], ["O", 0.3765, 0.2739, 0.0927], ["O", 0.5599, 0.43, 0.3904], ["O", 0.951, 0.0683, 0.453], ["O", 0.8504, 0.7614, 0.6913], ["O", 0.5322, 0.3153, 0.6337], ["O", 0.236, 0.0768, 0.5331], ["Er", 0.387, 0.6544, 0.9534], ["Er", 0.9617, 0.3744, 0.1838], ["O", 0.837, 0.5733, 0.9329], ["O", 0.2315, 0.3133, 0.6357], ["O", 0.1101, 0.2578, 0.1417], ["Er", 0.8775, 0.9195, 0.8139], ["O", 0.0723, 0.5241, 0.5119], ["Er", 0.7736, 0.0974, 0.3484], ["Er", 0.7003, 0.1845, 0.6872], ["Pr", 0.1942, 0.8854, 0.8373], ["Er", 0.3832, 0.1709, 0.6695], ["O", 0.6312, 0.4023, 0.1415], ["O", 0.0139, 0.0225, 0.1613], ["O", 0.7413, 0.9093, 0.4245], ["O", 0.574, 0.7537, 0.66], ["Er", 0.381, 0.7021, 0.6608], ["O", 0.7368, 0.7623, 0.1894], ["O", 0.484, 0.9087, 0.3238], ["Pr", 0.7163, 0.177, 0.0351], ["Pr", 0.0209, 0.6537, 0.6526], ["O", 0.7366, 0.2246, 0.5011]]}, "run_times": ["r²SCAN and HSE06 on the channel's crystal in our DFT code (8 atoms): 41 s on 16 vCPUs (AMD EPYC).", "melt, quench and vibrations of the glass with PET-MAD, 6 runs (95 atoms): 761 to 2,011 s each on 4 vCPUs (AMD EPYC, Intel Xeon).", "r²SCAN relaxation of the glass in our DFT code, 6 runs (95 atoms): 134 to 705 s each on 16 vCPUs (AMD EPYC, Intel Xeon).", "levels of the glass in our DFT code, once with HSE06 and twice with dielectric-dependent PBE0, 6 runs (95 atoms): 256 to 646 s each on 16 vCPUs (AMD EPYC, Intel Xeon).", "melt and quench of the insulator on the channel with PET-MAD, 10 runs (220 atoms): 600 to 1,286 s each on 16 vCPUs (AMD EPYC, Intel Xeon).", "r²SCAN relaxation of the stack in our DFT code, 10 runs (220 atoms): 329 to 765 s each on 16 vCPUs (AMD EPYC, Intel Xeon)."]}